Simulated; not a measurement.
{"molecule": "CF3CHFCHF2", "what": "The cross section and rate for the ionisation of 1,1,1,2,3,3-hexafluoropropane by electrons, with its polarisability, in the gas", "formula": "C3H2F6", "smiles": "FC(F)C(F)C(F)(F)F", "about": "Each species is calculated as one molecule in vacuum, in its lowest form found. Molecules are chosen to fill series, and some have never been made.", "series": ["The ions of fluoropropanes, in the gas"], "method": {"structure": "The lowest form found of the neutral, a singlet, from starts that the learned potential OrbMol-v2 proposed. It was relaxed in ωB97X-D3(BJ), in PySCF.", "cross_section": "The binary-encounter-Bethe (BEB) model of Kim and Rudd (Phys. Rev. A 50, 3954), a formula with no fitted constant, on the binding and kinetic energies of Hartree–Fock orbitals from PySCF 2.15.1. Those are in def2-TZVP. The level with the largest share (96%) of the orbital that ωB97X-D3(BJ)'s ion lacks is moved to ωB97M-V's vertical ionisation energy, as is any that lies above that, and the others keep Hartree–Fock's energies, which are often too deep. The rates depend strongly on those levels, so they're rougher than the peak. It's the total over all the ions that a collision gives, but leaves out excitation followed by autoionisation. Orbitals of like energies are listed together.", "on_G₀W₀'s_levels": "The same sum, on ωB97X-D3(BJ)'s orbitals in that basis, with their binding energies from PySCF's G₀W₀ (density-fitted, by analytic continuation), and with no level moved. Each estimates a band of the photoelectron spectrum, without spin–orbit coupling, though beyond about 20 eV a real band often breaks up into satellites. Levels that DFT puts deeper than 40 eV only keep DFT's energies, and are marked so. A level's make-up is Löwdin's, in the free atoms' orbitals.", "dipole_and_polarisability": "ωB97M-V without its VV10 term, in PySCF, with all electrons in x2c-TZVPPall and diffuse functions. The polarisability is the electronic part alone, from the dipole in small static fields."}, "checks_against_measurements": ["On 13 measured peak cross sections of main-group molecules (etchants, CO2 and halides of Si, Ga, Ge and Sn), BEB on Hartree–Fock's levels is off by a mean of 1.54 Å² (20.6%), and it misses the limits that were set beforehand (20% in values, 50% in their differences, and 85% of those with the right sign). Its mean signed error is -9.8%, and its largest is 3.71 Å². Its differences between related molecules are 38% off, and 10 of the 11 that are clearly not zero have the right sign. On those 13, BEB on G₀W₀'s levels is off by 22.7%, and misses the limits too. On 7 more (alcohols, oxides of nitrogen and C2H2), which are too few to judge, the two are off by 12.5% and 20.6%, or 16.1% and 19.5% with a rough value for SiMe4.", "The rates, and the cross sections away from the peak, aren't checked.", "On 240 measured photoelectron bands up to 20 eV, of 50 small closed-shell molecules with no metal (matched in order), G₀W₀ is off by a mean of 0.24 eV (1.6%) and at most 1.0 eV, which passes the limit of 3% that was set beforehand. On 58 measured first bands of closed shells, many with heavy atoms, G₀W₀ is off by a mean of 0.15 eV (1.3%) and at most 0.5 eV, which passes the limit of 3% that was set beforehand. Radicals' aren't checked.", "On 16 measured polarisabilities (of hydrides, halides, three metallocenes and OsO4), ωB97M-V is off by a mean of 0.31 Å³ (3.6%), which passes the limit of 6% that was set beforehand, as do its trends. Its mean signed error is -2.2%, and its largest is 0.93 Å³. Its differences between related molecules are 11% off, and 23 of the 23 that are clearly not zero have the right sign."], "doubts": ["Some of these results are doubtful; see the notes after them."], "vertical_ionisation_energy_eV": {"ωB97M-V": 12.91, "PBE0-D3(BJ)": 12.61, "r²SCAN-D4": 12.1, "B2GP-PLYP-D3(BJ)": 13.03, "CCSD(T)": 13.28}, "Hartree–Fock_orbitals_[binding_eV,kinetic_eV,electrons]": [[14.8, 65.0, 2, "moved to the ionisation energy"], [15.7, 65.8, 2], [17.2, 74.8, 2], [17.9, 93.0, 2], [18.5, 79.8, 2], [18.5, 92.7, 4], [18.8, 89.6, 4], [19.2, 86.3, 2], [19.9, 83.9, 4], [20.4, 73.2, 2], [21.4, 74.1, 4], [22.1, 64.8, 2], [23.2, 68.7, 6], [25.3, 67.9, 2], [27.2, 71.2, 2], [30.5, 56.7, 2], [44.8, 104.1, 6], [45.6, 99.1, 4], [47.8, 90.8, 2], [311.7, 436.3, 6], [717.0, 1013.4, 12]], "BEB_cross_section_Å²": {"15 eV": 0.0973, "20 eV": 0.671, "30 eV": 3.51, "50 eV": 7.33, "70 eV": 9.11, "100 eV": 10.1, "200 eV": 9.52, "500 eV": 6.42, "1000 eV": 4.12}, "its_peak": {"eV": 122, "Å²": 10.2}, "BEB_rate_coefficient_for_Maxwellian_electrons_m³_per_s": {"kT = 2 eV": {"value": 1.7e-17, "with_the_methods'_highest_and_lowest_ionisation_energies": [1.5e-17, 2.5e-17]}, "kT = 3 eV": {"value": 2.8e-16, "with_the_methods'_highest_and_lowest_ionisation_energies": [2.6e-16, 3.4e-16]}, "kT = 5 eV": {"value": 3.6e-15, "with_the_methods'_highest_and_lowest_ionisation_energies": [3.5e-15, 3.9e-15]}, "kT = 10 eV": {"value": 3.4e-14, "with_the_methods'_highest_and_lowest_ionisation_energies": [3.4e-14, 3.5e-14]}}, "on_G₀W₀'s_levels": {"G₀W₀_levels_[binding_eV,kinetic_eV,electrons,make-up]": [[13.4, 74.2, 2, "58% F 2p, 28% C 2p"], [14.2, 72.3, 2, "60% F 2p, 23% C 2p"], [15.4, 83.5, 2, "82% F 2p"], [15.8, 94.1, 4, "98% F 2p"], [16.4, 90.5, 6, "98% F 2p"], [16.7, 85.9, 4, "92% F 2p"], [17.5, 84.8, 4, "98% F 2p"], [18.3, 63.2, 2, "59% F 2p, 26% C 2p"], [19.4, 74.3, 4, "72% F 2p, 22% C 2p"], [20.1, 64.6, 2, "59% F 2p, 27% C 2p"], [21.0, 64.9, 4, "58% F 2p, 30% C 2p"], [21.0, 74.1, 2, "69% F 2p"], [22.9, 69.7, 2, "49% F 2p"], [24.4, 73.3, 2, "39% F 2p, 24% C 2s"], [26.9, 58.9, 2, "40% C 2s, 24% C 2p"], [38.5, 104.4, 4, "82% F 2s"], [39.1, 103.8, 4, "80% F 2s"], [39.9, 93.2, 2, "72% F 2s"], [40.2, 89.0, 2, "67% F 2s, 21% C 2s", "DFT's"], [285.1, 435.7, 6, "99% C 1s", "DFT's"], [675.1, 1012.8, 12, "100% F 1s", "DFT's"]], "BEB_cross_section_Å²": {"15 eV": 0.0881, "20 eV": 1.29, "30 eV": 4.9, "50 eV": 9.18, "70 eV": 11.1, "100 eV": 12.0, "200 eV": 11.1, "500 eV": 7.37, "1000 eV": 4.7}, "its_peak": {"eV": 115, "Å²": 12.1}, "BEB_rate_coefficient_for_Maxwellian_electrons_m³_per_s": {"kT = 2 eV": 2.6e-17, "kT = 3 eV": 4.5e-16, "kT = 5 eV": 5.4e-15, "kT = 10 eV": 4.6e-14}, "agreement": "Its first level, at 13.42 eV, is 4% above ωB97M-V's vertical ionisation energy. Its peak is 18% above that on Hartree–Fock's levels, and its rate at kT = 3 eV is 58% above theirs."}, "in_ωB97M-V": {"dipole_moment_D": 0.22, "mean_polarisability_Å³": 6.55}, "atoms_in_ωB97X-D3(BJ)_Å": "F 0.000 0.000 0.000; C -1.212 -0.600 -0.095; F -1.253 -1.612 0.807; C -2.282 0.438 0.245; F -2.217 1.421 -0.711; C -3.705 -0.133 0.238; F -3.951 -0.818 -0.890; F -3.892 -0.955 1.276; F -4.598 0.856 0.324; H -1.326 -1.007 -1.103; H -2.081 0.869 1.229", "notes_on_the_results": {"doubts": ["ωB97M-V is 0.38 eV from CCSD(T) for the vertical ionisation energy, so the main value is unsure."]}, "run_times": ["ωB97X-D3(BJ) relaxations of a neutral species, with its vibrations, and its single points in four functionals and with spin–orbit coupling, and its ions at that structure, its Hartree–Fock orbitals and its dipole in small fields, in PySCF (11 atoms): 661 s on 8 vCPUs (AMD EPYC).", "ωB97X-D3(BJ) single points of a neutral and its cation, with the neutral's Hartree–Fock orbitals and G0W0 levels, in PySCF (11 atoms): 62 s on 8 vCPUs (Intel Xeon)."]}